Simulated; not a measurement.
{"formula": "C8H2Mn2O6", "space_group": "R-3", "property": "Bader charges", "method": {"name": "r²SCAN+rVV10, with Bader's analysis of the density", "program": "our DFT code", "known_error": "In our tests on over 100 crystals, our DFT code's and VASP's mean charges of an element differed by 0.01 e in the median, and by about 0.3 e at most, in perchlorates, where our DFT code's match a calculation with all the electrons."}, "notes": ["Sites are numbered by element in the order of the structure's list, and are given only where an element's atoms differ by 0.05 e or more.", "A Bader charge is not an oxidation state: in a salt it's usually smaller, and in an alloy it also counts how the atoms share the space.", "Our own script averages the atoms' charges, and gives any maximum of the density on a bond between two like atoms of a non-metal or metalloid to those atoms.", "The remaining notes are on the crystal's structure and ground state.", "Without a U, the gap in r²SCAN+rVV10 of a compound with moments on an open d shell can be several times too narrow.", "r²SCAN+rVV10 can choose the wrong magnetic order, or give one to a crystal that really has none."], "values": {"mean_charges_e": {"Mn": 1.55, "H": 0.1, "C": 0.56, "O": -1.3}, "charges_of_unlike_sites_e": {"C1": -0.03, "C2": 0.63, "C3": 1.65, "C4": -0.01}, "mean_basin_volumes_Å3": {"Mn": 12.5, "H": 6.2, "C": 9.1, "O": 15.3}}, "structure": {"cell": {"a": 26.201, "c": 7.004}, "sites": [["Mn", "18f", 0.0276, 0.3822, 0.3642], ["H", "18f", 0.0287, 0.5254, 0.6638], ["C", "18f", 0.0067, 0.4605, 0.8815], ["C", "18f", 0.0099, 0.5548, 0.9243], ["C", "18f", 0.016, 0.4222, 0.748], ["C", "18f", 0.016, 0.5144, 0.8118], ["O", "18f", 0.0082, 0.3728, 0.8105], ["O", "18f", 0.0203, 0.6057, 0.8445], ["O", "18f", 0.0312, 0.4383, 0.5779]], "relaxed_in": "r²SCAN+rVV10", "starting_structure": "a measured one from the Crystallography Open Database"}, "ground_state": {"method": "r²SCAN+rVV10", "program": "our DFT code", "energy_above_hull_meV_per_atom": 270, "magnetic_order": "antiferromagnetic"}, "notes_on_the_results": {"notes": ["The basins leave out 56% of the cell, where the density is under 0.001 electrons per bohr³."]}, "run_times": {"this_property": ["Our DFT code, r²SCAN+rVV10 single point with Bader charges (108 atoms, 3×3×3 k-mesh, spin-polarised): 3.2 min on 16 vCPUs (AMD EPYC)."]}}